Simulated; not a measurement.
{"formula": "Ca2Pd4AuSn3", "space_group": "P-4m2", "property": "optical response and colour of a metal", "method": {"name": "r²SCAN", "program": "dft", "known_error": "In our tests on 21 metals, its reflectance near 633 nm missed the measured one by 4 percentage points in the median, but by 19 to 28 in copper, TiN and AuAl₂, and in an earlier test by 38 in VN."}, "notes": ["The spectrum is that of independent particles, without local fields or spin–orbit coupling. The free electrons' damping isn't calculated, but taken as 0.1 eV. The transitions between bands are smeared by 0.1 eV, and their lifetimes, which would smooth peaks and dips, are left out.", "A reflectance is a flat surface's at normal incidence, and the colour is that of its mirror reflection in daylight. They and ε are means over polarisations. The film is free-standing and has that mean ε, and the sunlight is AM1.5G. The sphere is far smaller than the wavelength, and a value for a range is a mean over photon energy.", "The lowest plasmon is taken as the first energy at which ε₁ rises through zero with an ε₂ under 2, or under 5 if that zero is sharp. The strongest peak of energy loss can lie far higher. Over 8 eV ε₁ often grazes zero, so the plasmon can be many eV wide, and another zero could have counted. Its energy hasn't been tested against measurement."], "structure": {"cell": {"a": 4.267, "c": 11.799}, "sites": [["Ca", "2g", 0, 0.5, 0.2661], ["Pd", "1a", 0, 0, 0], ["Pd", "1b", 0.5, 0.5, 0], ["Pd", "2g", 0, 0.5, 0.6486], ["Au", "1c", 0.5, 0.5, 0.5], ["Sn", "1d", 0, 0, 0.5], ["Sn", "2g", 0, 0.5, 0.8672]], "relaxed_in": "r²SCAN", "starting_structure": "a calculated one from the Alexandria database"}, "values": {"unscreened_plasma_energy_of_free_electrons_eV": 4.79, "least_unscreened_plasma_energy_over_polarisations_eV": 3.42, "polarisation_of_plasmon_and_onset": "across c", "lowest_plasmon_eV": 11.13, "interband_onset_eV": null, "reflectance_percent": {"450 nm": 46, "550 nm": 59, "633 nm": 70, "650 nm": 71}, "permittivity_at_633_nm": {"ε1": -11, "ε2": 9.2}, "interband_ε2": {"0.5 eV": 84, "0.75 eV": 45, "1 eV": 31, "1.25 eV": 24, "1.5 eV": 15, "2 eV": 8.4, "3 eV": 6.3, "5 eV": 5.2}, "plasmonic_quality_−ε1/ε2_at_633_nm": 1.2, "colour_CIELAB": {"L*": 82, "a*": 5, "b*": 13, "C*": 14}, "sunlight_absorbed_by_an_opaque_piece_percent": 31, "daylight_through_a_10_nm_film_percent": 45, "width_of_hyperbolic_range_eV": 0.0, "absorption_of_a_small_sphere_in_water_um2_per_um3": {"400 to 700 nm": 32, "700 to 1350 nm": 4.3}, "mean_interband_ε2_from_800_to_2500_nm": 36}, "ground_state": {"method": "r²SCAN", "program": "dft", "energy_above_hull_meV_per_atom": 63, "magnetic_order": "none"}, "notes_on_the_results": {"notes": ["The free electrons' plasma energy is 4.79 eV (5.3 across c and 3.4 along c). The plasmon is given for light polarised across c, where the crystal conducts best. That polarisation's ε₁ first rises through zero at 5.77 eV, but with an ε₂ of 4.2 that is too damped to count as a plasmon. With such a loss a zero counts only if its width is under a fifth of its energy, and this one's width is more than that energy. The lowest zero that is sharp, or has little loss, is the plasmon at 11.13 eV.", "For light polarised across c, the ε₂ of the transitions between bands is already over 1 at 0.3 eV, the lowest energy that is looked at, so no onset is given. A clear window, in which it stays under 1 just above the plasmon, is looked for only where the plasmon lies under 5 eV.", "At 633 nm, depending on the polarisation, it reflects 69% across c and 72% along c, a contrast of 3 points.", "The absorption of a small sphere of it in water has no strong, clear peak between 0.5 and 5 eV, but rises to 80 μm² per μm³ by 5 eV. The sphere's plasmon needs ε₁ near −3.5 and a small ε₂.", "From 3.26 eV to 4.19 eV, ε₁ is negative for one polarisation and positive for another, and that is the widest of several such stretches. But to count as hyperbolic it has to be larger in size than ε₂ in both, and no such range is 0.05 eV wide. Within that stretch it comes nearest at 3.57 eV, where ε is −0.76 + 6.0i across c and 0.87 + 6.9i along c."]}, "run_times": {"this_property": ["r²SCAN single point with independent-particle optics (10 atoms, 294 k-points, 147-point k-mesh for the optics, 173 bands, k·p interpolation between the k-points): 2.1 min on 4 vCPUs (Intel Xeon)."]}}